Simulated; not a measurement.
{"formula": "La2MnCo2", "space_group": "Immm", "property": "plasma frequency and Fermi velocity", "method": {"name": "r²SCAN", "program": "The DFT code and BoltzTraP2 26.3.1", "known_error": "In our tests on 28 metals, its plasma frequencies missed the measured ones by 13% in the median and were mostly too high, most of all in the magnets Fe and FeSn, at 1.7 and 2.6 times the measured."}, "notes": ["BoltzTraP2 interpolated the bands from 2088 irreducible k-points. The sums over the Fermi surface are at 300 K, without spin–orbit coupling, averaged over magnetic domains. The plasma frequency is Drude's, unscreened. All electrons are taken to have one mean free path λ, which isn't calculated. Correlations that make electrons heavier are left out.", "These are the figures of the magnetic order that is given, and can change much with that order.", "The remaining notes are on the crystal's structure and ground state.", "r²SCAN puts the magnetic metals Cr, Fe and Co too low in energy beside many of their compounds, so one that has been made can seem unstable, most of all where that element is among its competing phases.", "r²SCAN can give a metal moments that are too large, or that the real one lacks, and can choose the wrong order."], "caution": "The crystal's structure or ground state is in some doubt; see the notes after the results.", "values": {"plasma_frequency_eV": 2.36, "rms_fermi_velocity_1e5_m_per_s": 2.41, "resistivity_times_mean_free_path_1e-16_ohm_m2": 23.2, "lowest_plasma_frequency_eV": 1.93, "highest_plasma_frequency_eV": 2.74, "resistivity_times_mean_free_path_along_best_axis_1e-16_ohm_m2": 17.6, "resistivity_times_mean_free_path_along_worst_axis_1e-16_ohm_m2": 33.3}, "structure": {"cell": {"a": 4.047, "b": 5.846, "c": 8.732}, "sites": [["La", "4i", 0, 0, 0.2987], ["Mn", "2b", 0, 0.5, 0.5], ["Co", "4g", 0, 0.2521, 0]], "relaxed_in": "r²SCAN", "starting_structure": "a calculated one from the Alexandria database"}, "ground_state": {"method": "r²SCAN", "program": "dft", "energy_above_hull_meV_per_atom": 185, "magnetic_order": "antiferromagnetic"}, "notes_on_the_results": {"notes": ["The plasma frequency is 2.74 eV along a, 2.35 along c and 1.93 along b, with a root mean square of 2.36. On their own k-mesh, these sums have 0.76 states per eV and atom at the Fermi level.", "The resistivity times λ is 17.6 × 10⁻¹⁶ Ω m² along a, 23.6 along c and 33.3 along b, with a harmonic mean of 23.2.", "The remaining notes are on the crystal's structure and ground state.", "In its magnetic order, a distortion strains the crystal by up to 2.4% and shifts atoms by up to 0.01 Å, which is averaged out in the structure that is given."]}, "run_times": {"this_property": ["r²SCAN single point with band energies, 11 runs (10 atoms, 480 k-points, spin-polarised): from 26 s (bands at 111 k-points) to 2.3 min (bands at 522 k-points) on 16 vCPUs, summing to 12 min.", "BoltzTraP2, band interpolation and Boltzmann transport, 4 runs (10 atoms, 16 bands): from 5 s (111 irreducible k-points) to 19 s (2,088 irreducible k-points) on 4 vCPUs (AMD EPYC), summing to 36 s.", "Together these used 3.3 vCPU-hours."]}}